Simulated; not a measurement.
{"formula": "CuP", "space_group": "Cmcm", "property": "relaxed structure and formation energy", "method": {"name": "r²SCAN", "program": "dft", "known_error": "On compounds other than oxides and halides in our tests, it missed measured formation enthalpies by 0.06 eV per atom and volumes by 1.6% on average. Its competing phases and elements may have used any of our builds. Put on one zero, their energies agreed within 0.13 meV per atom in nine of ten, but about one magnetic run in fifty ended in another state."}, "notes": ["A learned potential took the relaxation's first steps, and DFT finished it. No distortion of lower symmetry was looked for, except any that an order of spins or orbitals brings, so the crystal may be unstable against one.", "The hull is built from a list of measured and predicted phases of these elements, in the same method. Most of those were relaxed by a learned potential and then loosely by DFT, which in a few left the potential's cell as it was.", "In our tests the cohesive energies of 22 transition metals missed by 0.4 eV per atom on average, and a compound carries its elements' errors in proportion.", "The states at the Fermi level are averaged over about 0.1 eV.", "The formation energy is relative to fcc Cu and black P (measured enthalpies usually start from red P or else from white P, which lies higher).", "Our list of phases has no other structure of this formula, so none was compared."], "values": {"formation_energy_eV_per_atom": -0.03, "energy_above_hull_meV_per_atom": 116, "cohesive_energy_eV_per_atom": 3.67, "band_gap_eV": 0.0, "states_at_fermi_level_per_eV_per_atom": 0.29, "unenhanced_sommerfeld_coefficient_mJ_per_K2_per_mol_of_atoms": 0.68, "density_g_per_cm3": 5.34, "volume_Å3_per_atom": 14.7, "magnetic_order": "none", "dimensions_of_bonding": 3, "is_polar": false, "nearest_neighbours_Å": {"P–P": 2.23, "Cu–P": 2.25}, "neighbours": {"Cu": "4 P (2 at 2.25 and 2 at 2.59 Å, the nearest two 117° apart) and 4 Cu at 2.65 Å", "P": "2 P at 2.23 Å and 4 Cu (2 at 2.25 and 2 at 2.59 Å)"}, "lowest_mixture_of_other_formulas": [{"formula": "Cu2P", "space_group": "Fm-3m", "share_of_atoms": 0.5, "formation_energy_eV_per_atom": -0.123, "structure_is_from": "Alexandria"}, {"formula": "CuP2", "space_group": "P2_1/c", "share_of_atoms": 0.5, "formation_energy_eV_per_atom": -0.169, "structure_is_from": "the Materials Project"}], "energy_above_that_mixture_meV_per_atom": 116}, "structure": {"cell": {"a": 3.842, "b": 9.456, "c": 3.237}, "sites": [["Cu", "4c", 0, 0.2052, 0.25], ["P", "4c", 0, 0.5812, 0.25]], "relaxed_in": "r²SCAN", "before_relaxation": {"source": "a calculated one from the Alexandria database", "space_group": "Cmcm", "cell": {"a": 3.863, "b": 9.575, "c": 3.241}, "sites": [["Cu", "4c", 0, 0.2058, 0.25], ["P", "4c", 0, 0.5812, 0.25]]}}, "notes_on_the_results": {"notes": ["Through its 4 P, Cu shares edges with 4 Cu, and corners with 4 Cu (Cu–P–Cu 77 to 117°).", "No lower state came from starting with parallel spins."]}, "run_times": {"relaxation_and_ground_state": ["The learned potential PET-MAD, first guess at the structure, which DFT may not use (4 atoms): 9 s on 4 vCPUs (AMD EPYC).", "r²SCAN single point, 4 runs (4 atoms): from 6 s to 13 s (both of those: 540 k-points, spin-polarised, light settings) on 4 vCPUs, summing to 38 s.", "r²SCAN relaxation (4 atoms, 648 k-points, 7 steps): 9 s on 4 vCPUs (AMD EPYC).", "r²SCAN relaxation (4 atoms, 3,672 k-points, 7 steps): 19 s on 16 vCPUs (Intel Xeon).", "r²SCAN single point with band energies (4 atoms, 720 k-points, bands at 580 k-points): 8 s on 4 vCPUs (AMD EPYC).", "Together these used 9.3 vCPU-minutes."]}}